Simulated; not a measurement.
{"formula": "Sr2ThF8", "space_group": "I4/mmm", "property": "effective masses", "method": {"name": "r²SCAN without spin–orbit coupling or phonons, as the bare bands' conductivity masses, averaged over each edge's carriers at 300 K", "program": "The DFT code and BoltzTraP2 26.3.1"}, "notes": ["A carrier's mass is the harmonic mean over directions.", "The distance to the next band is the least at one k-point, among the states within 0.1 eV of the edge.", "A density-of-states mass gives the effective density of states at 300 K, and can lie under the conductivity mass where a band isn't parabolic.", "In reality an actinide's 5f bands are much changed by spin–orbit coupling and by correlation, which are left out, so the figures for any edge that is made of them are only a rough guide.", "Coordinates of k are in the reciprocal axes of the conventional cell.", "The remaining notes are on the crystal's structure and ground state.", "The gap of a halide in r²SCAN is typically 25 to 35% too narrow, by our tests."], "caution": "Some of these results are doubtful; see the notes after them.", "values": {"electron_mass_mₑ": 15, "electron_masses_by_direction_mₑ": {"in the ab plane": 12, "along c": 25}, "electron_density_of_states_mass_mₑ": 19, "effective_density_of_conduction_states_at_300_K_per_cm3": 2e+21, "conduction_bottom_at": "zone-boundary point k = (0.5, 0.5, 0)", "distance_to_the_next_conduction_band_eV": 0.0, "hole_mass_mₑ": 6.4, "hole_masses_by_direction_mₑ": {"in the ab plane": 7.9, "along c": 4.6}, "hole_density_of_states_mass_mₑ": 5.3, "effective_density_of_valence_states_at_300_K_per_cm3": 3e+20, "valence_top_at": "Γ", "distance_to_the_next_valence_band_eV": 0.17}, "structure": {"cell": {"a": 5.88, "c": 11.22}, "sites": [["Sr", "4d", 0, 0.5, 0.25], ["Th", "2a", 0, 0, 0], ["F", "16m", 0.224, 0.224, 0.1258]], "relaxed_in": "r²SCAN", "starting_structure": "a calculated one, made by putting other elements into a structure from the Materials Project or the Crystallography Open Database and relaxing it with the learned potential PET-OMat"}, "ground_state": {"method": "r²SCAN", "program": "dft", "energy_above_hull_meV_per_atom": 63, "magnetic_order": "none"}, "notes_on_the_results": {"notes": ["HSE06 puts the conduction bottom at Γ, so the electrons' masses may differ from these."], "on_the_method": {"known_error": "We have no test on bands as narrow as its electrons' and holes', whose masses depend strongly on the functional, and whose real carriers often hop as small polarons."}}, "run_times": {"this_property": ["r²SCAN single point with band energies, 3 runs (11 atoms, 75 k-points): from 8 s (bands at 10 k-points) to 25 s (bands at 30 k-points) on 4 vCPUs (Intel Xeon), summing to 49 s.", "r²SCAN single point with band energies, 3 runs (11 atoms, 75 k-points): from 14 s (bands at 175 k-points) to 31 s (bands at 320 k-points) on 16 vCPUs (Intel Xeon), summing to 65 s.", "BoltzTraP2, band interpolation and Boltzmann transport (11 atoms, 15 bands, 229 irreducible k-points): 14 s on 4 vCPUs (AMD EPYC).", "Together these used 22 vCPU-minutes."]}}